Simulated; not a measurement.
{"material": "amorphous Hf₇₅Si₂₅ oxide", "family": "amorphous high-κ oxides", "design": {"base": "Hf", "second": "Si", "second_percent": 25, "third": null, "third_percent": 0, "fourth": null, "fourth_percent": 0, "nitrogen": 0}, "nominal_atomic_percent": {"Hf": 25.0, "O": 66.67, "Si": 8.33}, "method": "One cell of this glass, which learned potentials quenched from the melt and DFT then relaxed. One cell's values scatter about the glass's. Springs kept the hot anions from pairing. So fast a quench leaves more disorder than a real glass has, and the composition may really crystallise or unmix. VASP then calculated the cells in r²SCAN+rVV10 at one k-point, without spin. A cell counts as relaxed if no force is over 0.15 eV/Å. A learned potential proposes how the ions follow a strain or a field, and directions in which it slides are pinned. That can leave one cell's modulus a fifth too high. The moduli are Voigt's averages, an upper bound. Neighbours are counted within 1.32 times the cation's usual distance to its three nearest anions, and their means are over the cations. The mean bond length averages each kind of bond's median. The formation energy is from the elements' crystals and molecules, whose runs had their own cutoff and k-meshes, with no correction. The electrons' responses are plain r²SCAN's. The spectrum is of independent electrons on a finer mesh, with the empty bands raised by HSE06's shift. Tauc's line is fitted where α is 30,000 to 200,000 per cm, and no gap is given where it ends well below the cells' lowest transitions. The index is at 633 nm, from ε∞ in a finite field, with that spectrum's dispersion.", "check_against_measurements": {"summary": "Against measurements on dense films and bulk glasses of oxides and oxynitrides, this method's mean error, and its root-mean-square error in a change, were: density 1% low and 5% (45 cases); Young's modulus 18% low and 21% (29 cases); index 1% high and 3% (34 cases); dielectric constant κ 3% low and 37% (76 cases); Tauc gap 13% low and 23% (31 cases, and 1 with no value). Over amorphous materials of all sorts, they were 1% high and 2% for 50 bond lengths, and 1% high and 13% for 53 coordination numbers. No formation energy or thermal conductivity was compared.", "properties": {"density": {"bar": "met", "least_change_taken_as_resolved": "12%"}, "Young's modulus": {"bar": "missed, with an error in a change of 21% (23% among films), against a bar of 11% and 64% for predicting no change", "least_change_taken_as_resolved": "26%"}, "refractive index": {"bar": "missed, with an error in a change of 4.1% among films, against a bar of 3.5% and 19% for predicting no change", "least_change_taken_as_resolved": "7%"}, "dielectric constant κ": {"bar": "missed, with an error in a change of 37% (45% among films), against a bar of 15% and 90% for predicting no change", "least_change_taken_as_resolved": "57%"}, "Tauc gap": {"bar": "missed, with an error in a change of 23%, against a bar of 9% and 39% for predicting no change", "least_change_taken_as_resolved": "26%"}, "mean bond length": {"bar": "missed, with an error in a change of 2.7% among films, against a bar of 2% and 22% for predicting no change", "least_change_taken_as_resolved": "4%"}, "mean coordination number": {"bar": "missed, with an error in a change of 13% (15% among films), against a bar of 10% and 69% for predicting no change", "least_change_taken_as_resolved": "17%"}}}, "atoms_in_the_cell": {"Hf": 25, "O": 68, "Si": 9}, "density_g_per_cm3": 7.301, "youngs_modulus_gpa": 115.875, "mean_coordination": 5.588, "mean_bond_length_angstrom": 2.005, "formation_energy_ev_per_atom": -3.498, "bulk_modulus_gpa": 97.077, "shear_modulus_gpa": 44.531, "failures": [], "structure_from_the_learned_potential": {"cubic_cell_side_angstrom": 10.971, "positions_angstrom": {"Hf": [[0.263, 8.176, 0.35], [9.55, 8.858, 8.463], [6.986, 4.123, 3.968], [2.904, 6.133, 2.544], [5.622, 7.385, 0.591], [0.989, 6.855, 5.725], [4.85, 7.161, 5.132], [3.443, 6.301, 8.293], [6.25, 8.066, 8.543], [4.347, 0.086, 8.854], [10.805, 5.163, 8.979], [10.646, 9.878, 5.314], [10.717, 5.191, 3.091], [2.135, 3.125, 2.107], [8.582, 6.19, 0.235], [10.582, 1.435, 8.099], [10.706, 1.578, 3.401], [1.748, 9.525, 7.79], [8.542, 7.264, 3.409], [1.582, 0.274, 10.492], [1.866, 9.308, 2.929], [7.203, 9.365, 5.49], [10.361, 2.716, 0.237], [2.691, 1.276, 6.371], [8.892, 10.868, 0.359]], "O": [[9.97, 7.116, 9.8], [1.432, 4.967, 1.722], [2.509, 3.423, 5.714], [3.459, 10.244, 3.427], [10.86, 8.297, 6.845], [7.68, 4.614, 5.834], [9.703, 0.85, 5.063], [5.856, 9.898, 8.985], [6.608, 3.404, 7.931], [3.31, 4.217, 3.502], [7.24, 10.663, 1.315], [3.483, 7.642, 3.768], [2.894, 9.815, 9.517], [0.572, 5.019, 6.803], [3.599, 1.074, 10.485], [1.025, 8.479, 4.558], [3.35, 5.786, 5.888], [8.48, 5.182, 3.194], [4.205, 4.492, 8.274], [10.867, 3.627, 4.596], [1.692, 7.613, 1.73], [10.065, 6.605, 4.584], [1.676, 1.808, 3.498], [1.534, 0.759, 8.427], [10.053, 4.747, 10.862], [2.392, 7.735, 7.148], [4.623, 7.273, 9.68], [1.397, 5.817, 4.086], [1.672, 5.966, 9.204], [3.502, 10.482, 7.187], [7.374, 0.26, 6.143], [1.394, 10.69, 6.047], [10.009, 6.734, 1.748], [7.295, 4.702, 0.046], [8.371, 2.262, 0.089], [4.263, 1.921, 7.797], [4.967, 3.517, 5.881], [10.022, 10.58, 7.376], [8.808, 2.417, 6.998], [10.632, 3.317, 2.188], [5.136, 9.124, 1.358], [6.732, 3.256, 2.129], [0.314, 10.545, 3.491], [5.878, 2.363, 10.722], [10.933, 3.163, 9.152], [7.82, 8.479, 7.219], [7.224, 7.285, 10.072], [0.436, 9.25, 9.472], [5.194, 7.124, 7.147], [4.884, 0.794, 1.692], [8.876, 9.129, 4.413], [7.673, 2.326, 4.504], [10.485, 0.824, 10.086], [9.996, 1.019, 1.642], [5.092, 9.316, 5.484], [1.359, 2.046, 0.518], [1.364, 9.935, 0.984], [6.04, 10.483, 3.599], [4.208, 0.973, 5.132], [5.273, 5.329, 4.333], [7.375, 7.158, 1.664], [0.692, 2.259, 6.606], [8.936, 4.879, 8.153], [8.483, 9.954, 9.599], [6.818, 7.536, 4.506], [9.752, 9.184, 0.98], [4.466, 6.101, 1.373], [3.814, 3.146, 1.138]], "Si": [[7.997, 3.957, 7.241], [3.831, 4.408, 5.06], [8.309, 1.472, 5.674], [5.042, 3.355, 7.516], [4.562, 1.893, 0.557], [5.808, 10.475, 1.952], [7.076, 3.179, 0.555], [4.617, 10.554, 4.474], [0.871, 3.698, 5.878]]}}, "structure_relaxed_by_dft": {"cubic_cell_side_angstrom": 10.969, "positions_angstrom": {"Hf": [[0.266, 8.176, 0.354], [9.553, 8.838, 8.454], [6.985, 4.125, 3.955], [2.895, 6.135, 2.551], [5.63, 7.379, 0.592], [1.011, 6.855, 5.727], [4.845, 7.166, 5.13], [3.452, 6.311, 8.284], [6.253, 8.044, 8.543], [4.358, 0.089, 8.851], [10.801, 5.158, 8.983], [10.646, 9.872, 5.318], [10.705, 5.188, 3.089], [2.128, 3.121, 2.114], [8.586, 6.19, 0.242], [10.57, 1.428, 8.109], [10.69, 1.578, 3.41], [1.746, 9.528, 7.791], [8.551, 7.285, 3.411], [1.589, 0.266, 10.485], [1.855, 9.309, 2.934], [7.195, 9.352, 5.502], [10.367, 2.711, 0.239], [2.678, 1.273, 6.365], [8.901, 10.863, 0.356]], "O": [[9.976, 7.109, 9.791], [1.43, 4.965, 1.725], [2.504, 3.429, 5.722], [3.451, 10.248, 3.433], [10.879, 8.296, 6.853], [7.664, 4.614, 5.827], [9.714, 0.845, 5.082], [5.866, 9.887, 8.943], [6.611, 3.399, 7.935], [3.297, 4.213, 3.504], [7.226, 10.677, 1.284], [3.459, 7.644, 3.782], [2.902, 9.818, 9.515], [0.563, 5.018, 6.8], [3.589, 1.075, 10.481], [1.008, 8.47, 4.549], [3.338, 5.789, 5.891], [8.478, 5.189, 3.193], [4.215, 4.504, 8.283], [10.837, 3.624, 4.605], [1.684, 7.607, 1.739], [10.065, 6.611, 4.578], [1.665, 1.813, 3.524], [1.518, 0.748, 8.423], [10.059, 4.745, 10.868], [2.42, 7.749, 7.135], [4.628, 7.269, 9.676], [1.39, 5.804, 4.089], [1.671, 5.983, 9.178], [3.495, 10.496, 7.19], [7.371, 0.26, 6.13], [1.401, 10.684, 6.034], [10.015, 6.726, 1.75], [7.296, 4.706, 0.049], [8.376, 2.265, 0.076], [4.261, 1.923, 7.804], [4.961, 3.52, 5.888], [10.042, 10.562, 7.366], [8.805, 2.417, 6.992], [10.647, 3.309, 2.193], [5.138, 9.117, 1.365], [6.736, 3.242, 2.123], [0.307, 10.548, 3.492], [5.872, 2.367, 10.706], [10.936, 3.157, 9.155], [7.825, 8.466, 7.226], [7.238, 7.288, 10.077], [0.445, 9.243, 9.473], [5.204, 7.113, 7.137], [4.878, 0.806, 1.689], [8.869, 9.133, 4.429], [7.716, 2.336, 4.477], [10.484, 0.819, 10.091], [9.99, 1.015, 1.643], [5.083, 9.314, 5.486], [1.357, 2.033, 0.525], [1.352, 9.928, 0.984], [6.037, 10.478, 3.595], [4.214, 0.981, 5.137], [5.262, 5.328, 4.327], [7.374, 7.156, 1.67], [0.685, 2.253, 6.612], [8.938, 4.875, 8.154], [8.506, 9.974, 9.573], [6.812, 7.537, 4.5], [9.728, 9.164, 0.986], [4.467, 6.107, 1.387], [3.805, 3.154, 1.132]], "Si": [[7.996, 3.955, 7.235], [3.826, 4.407, 5.059], [8.314, 1.473, 5.666], [5.039, 3.353, 7.524], [4.555, 1.902, 0.549], [5.803, 10.483, 1.946], [7.076, 3.174, 0.543], [4.615, 10.557, 4.477], [0.861, 3.693, 5.877]]}}, "run_times": ["melt and quench on the learned potential PET-MAD-S 1.6 (with VASP's single points, to correct its pressure), 3 runs (99 atoms): 5,259 to 6,673 s each on 4 vCPUs (AMD EPYC).", "r²SCAN+rVV10 relaxation in VASP, 6 runs (99 to 102 atoms): 273 to 834 s each on 16 vCPUs (AMD EPYC, Intel Xeon).", "r²SCAN response to a field in VASP, 4 runs (99 to 102 atoms): 1,004 to 1,552 s each on 16 vCPUs (AMD EPYC, Intel Xeon).", "r²SCAN+rVV10 force constants in VASP, 4 runs (99 to 102 atoms): 426 to 570 s each on 16 vCPUs (AMD EPYC, Intel Xeon).", "r²SCAN+rVV10 elastic constants in VASP, 6 runs (99 to 102 atoms): 722 to 988 s each on 16 vCPUs (AMD EPYC, Intel Xeon).", "HSE06 levels in VASP, 4 runs (99 to 102 atoms): 149 to 307 s each on 16 vCPUs (AMD EPYC, Intel Xeon).", "r²SCAN optical spectrum in VASP, 4 runs (99 to 102 atoms): 424 to 662 s each on 16 vCPUs (AMD EPYC, Intel Xeon).", "melt and quench on the learned potential PET-MAD-S 1.6, 3 runs (99 to 102 atoms): 3,770 to 7,107 s each on 4 vCPUs (AMD EPYC, Intel Xeon)."]}